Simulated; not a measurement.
{"formula": "Ba4AsI5", "space_group": "C2/m", "property": "orbital make-up of the electronic states", "method": {"name": "r²SCAN+rVV10, with Löwdin's projections of the states", "program": "our DFT code", "known_error": "In our tests on 61 crystals, our DFT code and VASP agreed within 0.05 eV on a centre and 1 point on a share nine times in ten, but another choice of orbitals often changes a share by 10 to 60% of itself, and typically moves a centre by 0.1 eV, or by 0.3 for an early metal's d and 0.7 for a metal's p."}, "notes": ["Our DFT code projects the states on free atoms' orbitals, made orthogonal by Löwdin's method, and our own script averages over energy, so counts and shares are approximate.", "A shell's centre is the mean energy of the middle 80% of its filled states, over all its element's atoms, and its marks are the means around their 10% and 90% points. Its count includes its share of the bonds, so a formally empty shell has one too.", "Energies are from the valence-band top, and states are counted down to −17 eV. A shell may have gaps between its marks, so its centre is a mean and needn't be a level. Weight in a distant band can pull a mark far out, and the centre too.", "The shares of the highest filled and the lowest empty state are means over any states that are degenerate with them. Those within 0.3 eV can differ, since a flatter band nearby can outweigh that state.", "The rest of the states lies in shells that aren't named, such as most elements' outer s, or in no orbital, as between the atoms. Most metals' empty p shells aren't projected on, so their neighbours' counts and shares take in part of that weight.", "The empty d shell of Ba is projected on for the shares, and not for the counts.", "The d shell of Ba is wide enough to take in part of the neighbours' states, so its weight in the filled states can be too high.", "These states are calculated without spin–orbit coupling, which would split Ba 5p and I 5p.", "The remaining notes are on the crystal's structure and ground state.", "The gap of a halide in r²SCAN+rVV10 is typically 25 to 35% too narrow, by our tests."], "structure": {"cell": {"a": 21.4, "b": 4.931, "c": 9.474, "beta": 108.09}, "sites": [["Ba", "4i", 0.1613, 0, 0.1125], ["Ba", "4i", 0.497, 0, 0.765], ["As", "2a", 0, 0, 0], ["I", "2c", 0, 0, 0.5], ["I", "4i", 0.332, 0, 0.1473], ["I", "4i", 0.328, 0, 0.6318]], "relaxed_in": "r²SCAN+rVV10", "starting_structure": "a calculated one from the Alexandria database"}, "values": {"filled_shells": {"Ba 5p": {"electrons_per_atom": 6.0, "centre_eV": -13.15, "lower_mark_eV": -13.7, "upper_mark_eV": -12.4}, "As 4s": {"electrons_per_atom": 1.8, "centre_eV": -8.25, "lower_mark_eV": -9.0, "upper_mark_eV": -8.2}, "As 4p": {"electrons_per_atom": 5.0, "centre_eV": -0.27, "lower_mark_eV": -0.7, "upper_mark_eV": -0.1}, "I 5p": {"electrons_per_atom": 5.7, "centre_eV": -2.63, "lower_mark_eV": -3.3, "upper_mark_eV": -2.0}}, "shares_within_0.3_eV_of_the_valence_band_top_percent": {"As 4p": 67, "Ba 5d": 24, "I 5p": 4, "the rest": 5}, "shares_within_0.3_eV_of_the_conduction_band_bottom_percent": {"Ba 5d": 91, "I 5p": 3, "As 4p": 1, "the rest": 5}, "shares_of_the_highest_filled_state_percent": {"As 4p": 69, "Ba 5d": 22, "I 5p": 5, "the rest": 3}, "shares_of_the_lowest_empty_state_percent": {"Ba 5d": 94, "I 5p": 2, "the rest": 4}}, "ground_state": {"method": "r²SCAN+rVV10", "program": "our DFT code", "energy_above_hull_meV_per_atom": 53, "magnetic_order": "none"}, "notes_on_the_results": {"notes": ["The highest energy at which Ba 5p holds most of the states is −12.80 eV, with no empty range between that and the next filled states."]}, "run_times": {"this_property": ["Our DFT code, r²SCAN+rVV10 single point with density of states, 2 runs (10 atoms, 108 k-points, 864-point k-mesh for the density of states): 2.2 to 2.4 min each on 16 vCPUs (Intel Xeon).", "Of these, the runs added for the analysis of the shells (methods run: r²SCAN+rVV10) used 39 vCPU-minutes.", "Of these, the runs added for the analysis of the band edges (methods run: r²SCAN+rVV10) used 35 vCPU-minutes.", "A calculation may also rest on runs that weren't added for it."]}}